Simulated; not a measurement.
{"formula": "NbCoRuGa", "space_group": "F-43m", "property": "orbital make-up of the electronic states", "method": {"name": "r²SCAN, with Löwdin's projections of the states", "program": "our DFT code", "known_error": "In our tests on 61 crystals, our DFT code and VASP agreed within 0.05 eV on a centre and 1 point on a share nine times in ten, but another choice of orbitals often changes a share by 10 to 60% of itself, and typically moves a centre by 0.1 eV, or by 0.3 for an early metal's d and 0.7 for a metal's p."}, "notes": ["Our DFT code projects the states on free atoms' orbitals, made orthogonal by Löwdin's method, and our own script averages over energy, so counts and shares are approximate.", "A shell's centre is the mean energy of the middle 80% of its filled states, over all its element's atoms, and its marks are the means around their 10% and 90% points. Its count includes its share of the bonds, so a formally empty shell has one too.", "Energies are from the Fermi level, and states are counted down to −12 eV, or −17 for Nb 4d, Ga 4s and Ga 4p. A shell may have gaps between its marks, so its centre is a mean and needn't be a level. Weight in a distant band can pull a mark far out, and the centre too.", "Densities of states are of both spins, and are converged to about 5%, except beside narrow peaks and in dips. Those at the Fermi level are averaged over about 0.1 eV, so beside a steep edge they take in its tail.", "The rest of the states lies in shells that aren't named, such as most elements' outer s, or in no orbital, as between the atoms. Most metals' empty p shells aren't projected on, so their neighbours' counts and shares take in part of that weight.", "The remaining notes are on the crystal's structure and ground state.", "r²SCAN puts the magnetic metals Cr, Fe and Co too low in energy beside many of their compounds, so one that has been made can seem unstable, most of all where that element is among its competing phases.", "r²SCAN can give a metal moments that are too large, or that the real one lacks, and can choose the wrong order."], "structure": {"cell": {"a": 6.075}, "sites": [["Nb", "4a", 0, 0, 0], ["Co", "4c", 0.25, 0.25, 0.25], ["Ru", "4d", 0.75, 0.75, 0.75], ["Ga", "4b", 0.5, 0.5, 0.5]], "relaxed_in": "r²SCAN", "starting_structure": "a calculated one from the Open Quantum Materials Database"}, "values": {"filled_shells": {"Nb 4d": {"electrons_per_atom": 4.1, "centre_eV": -3.24, "lower_mark_eV": -5.9, "upper_mark_eV": -1.2}, "Co 3d": {"electrons_per_atom": 7.8, "centre_eV": -2.44, "lower_mark_eV": -4.1, "upper_mark_eV": -1.0}, "Ru 4d": {"electrons_per_atom": 7.4, "centre_eV": -2.84, "lower_mark_eV": -5.0, "upper_mark_eV": -1.2}, "Ga 4s": {"electrons_per_atom": 1.1, "centre_eV": -7.77, "lower_mark_eV": -9.0, "upper_mark_eV": -2.9}, "Ga 4p": {"electrons_per_atom": 2.4, "centre_eV": -3.8, "lower_mark_eV": -5.8, "upper_mark_eV": -1.1}}, "states_at_the_fermi_level_per_eV_per_atom": 0.36, "mean_states_per_eV_per_atom_in_ranges_from_the_fermi_level": {"−1.5 to 0 eV": 0.71, "−0.3 to 0 eV": 0.32, "0 to 0.3 eV": 0.49, "0 to 1.5 eV": 0.68}, "shares_at_the_fermi_level_percent": {"Nb 4d": 31, "Co 3d": 27, "Ru 4d": 23, "Ga 4p": 13, "Ga 4s": 1, "the rest": 6}, "states_at_the_fermi_level_per_eV_per_atom_of_its_element": {"Nb 4d": 0.44, "Co 3d": 0.38, "Ru 4d": 0.33, "Ga 4s": 0.011, "Ga 4p": 0.19}}, "ground_state": {"method": "r²SCAN", "program": "our DFT code", "energy_above_hull_meV_per_atom": 67, "magnetic_order": "antiferromagnetic"}, "notes_on_the_results": {"notes": ["Within 1.5 eV of the Fermi level the density of states, per eV and atom and averaged over about 0.1 eV, is highest (1.80) at +1.25 eV. Within 1.5 eV of the Fermi level it is lowest (0.063) at +0.70 eV."]}, "run_times": {"this_property": ["Our DFT code, r²SCAN single point with density of states (8 atoms, 384 k-points, 2,475-point k-mesh for the density of states, spin-polarised): 65 s on 16 vCPUs (AMD EPYC)."]}}